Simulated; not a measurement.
{"title": "A matched pair for the selective deposition of Ru: Ru(cymene)(chd), with AcOH as the inhibitor, on TiN(100) and on Si₃N₄", "precursor": "Ru(cymene)(chd) [(1,3-cyclohexadiene)(p-cymene)ruthenium]", "inhibitor": "AcOH [acetic acid]", "co-reactant": "H₂ [hydrogen]", "series": ["Selective deposition: each precursor, after AcOH [acetic acid], on two surfaces. The first is bare TiN(100), and the second is amorphous Si₃N₄ with 4.3 NH₂ and 4.3 NH per nm²", "Selective deposition: Ru(cymene)(chd) [(1,3-cyclohexadiene)(p-cymene)ruthenium], after each inhibitor, on two surfaces. The first is bare TiN(100), and the second is amorphous Si₃N₄ with 4.3 NH₂ and 4.3 NH per nm²"], "method": "Plane-wave PAW DFT, on periodic slabs. Learned potentials quenched any glass and proposed the poses and paths, and r²SCAN+rVV10 refined the lowest, so it gives the structures, bond lengths and charges. The other functionals' energies are single points on those structures, with hybrids only where the slab has a gap. A lower pose or path may exist, and only a few sorts of first reaction were searched. On a layer those were up to three sorts at what is left of the surface, and one attack on the inhibitor.", "known_errors": "Such calculations failed our test of whether they predict a measured selectivity. A kinetic rule, which we fixed beforehand, turned their energies into a call of growth on one surface, on the other, or with no selectivity. It was right for 22 of 50 published cases (44%), where always saying “no selectivity” is right for 25. Of the 25 selective cases it got 6 and had 3 backwards, and it called 9 of the other 25 selective. Where all the functionals agreed it was right for 19 of 38. On 24 further cases it got 11, as does that same guess. This tests the slabs, the energies and that rule together, and says nothing of any one energy's accuracy. The simpler comparisons of rates that are given here weren't tested themselves, and neither they nor the methods' agreement should be read as a forecast of whether or where a film grows. Each surface is one small, ideal patch, which is taken to stay as it is. A rate is that of the most reactive site that was found, however scarce, so a face with few such sites can seem as reactive as one with many. Steps, grain boundaries, dirt, later reactions, the precursor's decomposition in the gas and the growth of nuclei are left out, so a ratio of first steps' rates isn't a film's selectivity. This method's transition states missed our check against measurements: r²SCAN+rVV10 put 18 of 19, mostly of small molecules on silicon and metals, lower against the gas than experiments do, and was off by 0.38 eV on average (76% of their mean size, or 3.7 decades in a rate at 250 °C), and rev-vdW-DF2 by 0.30 eV (59%). A second check judged r²SCAN+rVV10's mean errors by pass marks that we fixed beforehand. Its measurements are mostly of small molecules, and its desorptions mostly of weakly bound ones, near 200 K. The 55 free-energy barriers to desorption from metals were 22% off, mostly too high, which passes, but is no better than guessing one value for all (rev-vdW-DF2 was 30% off, mostly too low, and misses). Without Au and Ag r²SCAN+rVV10's error is 32%, which would miss. The 31 on bare oxides and graphite were 18% off, which passes (rev-vdW-DF2 was 29% off, and misses). The 20 prefactors of desorption were 1.5 decades off, mostly too high, which only just passes, but is no better than guessing one value for all. The 16 free-energy barriers to a first reaction on metals were 26% off, mostly too low, which misses (rev-vdW-DF2 was 26% off, mostly too low, and misses). The 14 free-energy barriers to a layer's decomposition on metals were 51% off, mostly too high, which misses, and is no better than guessing one value for all (rev-vdW-DF2 was 50% off, and misses). The worst was four times too high, in a perfect layer that left its fragments no free site, and 3 more layers gave no value. The 10 chances that a precursor reacts at a collision were 4.2 decades off, too high in 8, which misses, and is no better than guessing one value for all (rev-vdW-DF2 was 4.0 decades off, too high in 8, and misses). About half of those references are our estimates from the dose that saturates a face, whereas the calculation is for its best site. The 12 chances that H₂ or CH₄ reacts at a collision with a metal were 1.6 decades off, too high in 12, which passes (rev-vdW-DF2 was 1.0 decades off, too high in 10, and passes). The 43 full layers' densities were 27% off, which misses. On metals the outcome was right for 42 of 43 molecules that react on heating, and 18 of 27 that leave whole, which misses. Another 5 of its slowest cases hadn't ended. No rate was checked for a precursor of Mo, Ru or Hf, on a native oxide, or for any precursor on a layer. The Si₃N₄ slab isn't in its lowest form. The values here count from the slab as it was prepared, unless they say otherwise.", "definitions": "Energies are electronic ones, in eV, with no zero-point term. A binding energy, a top and a reaction energy count from the surface and the molecule apart, and are negative where they lie lower. A reaction's top is its highest saddle, or what stands in for one, and its products may lie higher still. Its barrier is that top above the whole molecule's bound state, as it's given. No barrier was searched between that state and the gas or a path's start, so the desorption barrier is taken as the binding's size. A reaction's values are those of the site where its path was followed, and its product may lie lower at another. A table of the fastest reaction's rates takes each method's own fastest at each temperature. But on a layer each reaction's way in from the gas was followed too, and gives the top where it's the harder step. A layer's loss counts from the intact layer, with any co-reactant apart. It's that of one of the better-held molecules, so a weaker one may go sooner, and the last ones later. A method that has no value for it is given r²SCAN+rVV10's in the fates. Those and the uptakes are a freshly dosed layer's, before any co-reactant. A star marks what is bound to the surface, and ·H a molecule or ligand that has taken up a hydrogen.", "rates": {"about": "Rates are by transition-state theory, from each named method's energies on r²SCAN+rVV10's structures, with a value for each temperature. The spread is the range of the methods' logarithms. rev-vdW-DF2 and optB88-vdW are close kin, so their agreement shows little. Gases are ideal, with their translation, rigid rotation, symmetry number and spin. Calculated vibrations are r²SCAN+rVV10's harmonic ones, of the whole molecule and of the surface's light atoms that it engages. A small imaginary one counts as real, and any under 50 cm⁻¹ is raised to that. Estimated vibrations come from a rule of ours, which turns a gas's rigid motions into soft vibrations and is fitted to calculated ones, so their prefactors are only typical ones. On 919 calculated states, most of them outside that fit, it misses the free energy's thermal part by 12% on average (about 13-fold in a rate at 280 °C), and by far more with bulky ligands, so it's shifted to match a like calculated state where there is one. For a bulky precursor that is bonded or reacting on an insulator's layer, that shift instead comes from fits of ours to how tightly its structure is held, made on about 4,000 calculated states. With each face left out in turn, they miss those states' thermal part by 5% on average (about threefold in a rate at 250 °C). They're less sure in the most crowded states, and at a top that is no saddle. On a conductor's layer the same fits are used, and are less sure, since they were made on insulators. They're corrected there by half of their mean miss on the clean face, for that precursor or else for others. Every site is taken to cover 0.2 nm², to match the calculated one, to ignore its neighbours and to trap each molecule that strikes it while it's empty. Desorption follows from that by detailed balance. “At once” marks a constant over kT/h, about 10¹³ s⁻¹, where this theory fails and no spread is given. A reaction's rate is how fast an unreacted site is converted for good, if that were its only reaction. A product can fall back until its by-product leaves, or until a further step uses it up, which is assumed to take a second. Only the time that a site spends unreacted is counted, so a rate can exceed that step's. A layer's group that leaves as a molecule counts as lost only once it's in the gas. An H atom that splits off an arriving molecule on a metal is assumed not to return. The rate includes the wait for a molecule, so it can't exceed the collisions, and methods that all reach that limit may still differ on the barrier. Tunnelling, other conformers and a weakly bound molecule's free gliding are left out, so the spread isn't the whole error. These are single steps on an ideal face, and not rates of growth.", "celsius": [150, 250, 350], "pressures_Pa": {"precursor": 10, "inhibitor": 100, "co-reactant": 100}}, "surfaces": {"TiN(100)": {"is": "bare TiN(100)", "work_function_eV": {"r²SCAN+rVV10": 2.79}}, "Si₃N₄": {"is": "amorphous Si₃N₄ with 4.3 NH₂ and 4.3 NH per nm²", "note": "This is one patch of 1.2 nm² of one glass, whose sites differ from each other and from other patches'. Its top has tetrahedra that share an edge, which may be unusually reactive.", "slab's_band_edges_from_the_vacuum_eV": {"r²SCAN+rVV10": {"highest_filled": -4.53, "lowest_empty": -0.76}, "HSE06-D3(BJ)": {"highest_filled": -5.15, "lowest_empty": -0.75}}}}, "precursor_on_the_clean_surfaces": {"Si₃N₄": {"cell": "1.16 nm², 105 atoms before the gas, 1×1 k-points and 510 eV", "whole_molecule": {"held_by": "no bond or hydrogen bond, going by distances", "shortest_distances_Å": {"its H to the face's N": 2.4}, "its_most_stretched_bond": "Ru–C, by 3%", "bader_charge_of_the_bound_molecule_e": -0.01, "binding_energy_eV": {"r²SCAN+rVV10": -1.03, "rev-vdW-DF2": -0.89, "optB88-vdW": -1.21, "HSE06-D3(BJ)": -1.17, "ωB97M-V": -1.18, "spread": "0.32 eV (31%)"}, "vibrations": "calculated"}, "fastest_reaction_by_r²SCAN+rVV10_at_250_C": {"equation": "N–H* + Ru(cymene)(chd) → N–Ru(cymene)(chd·H)*", "doubts": ["Some of these results are doubtful; see the notes after them."], "sort": "addition of the face's N–H to its chd ligand and its Ru", "lengths_at_its_top_Å": {"N–H, parting": 1.46, "H–C, forming": 2.49, "Ru–N, forming": 2.06}, "bader_charge_of_the_gas's_atoms_at_its_end_e": 0.48, "reaction_energy_eV": {"r²SCAN+rVV10": -0.18, "rev-vdW-DF2": -0.07, "HSE06-D3(BJ)": -0.24, "ωB97M-V": -0.03}, "vibrations": "calculated", "log10_prefactor_per_second_at_250_C": 13.6, "notes_on_the_results": {"doubts": ["By r²SCAN+rVV10 at 250 °C its product mostly falls back, so its rate rests on the assumed further step, and would be higher if that is quicker.", "On its path the molecule comes near its periodic image, so the values include that contact."]}}, "other_reactions": [{"equation": "N–H* + Ru(cymene)(chd) → N–Ru(chd)(cymene·H)*", "doubts": ["Some of these results are doubtful; see the notes after them."], "r²SCAN+rVV10": {"reaction_energy_eV": 0.37}, "notes_on_the_results": {"doubts": ["At 250 °C its product mostly falls back.", "Its saddle is very loose, or another motion's.", "On its path the molecule comes near its periodic image, so the values include that contact."]}}, {"equation": "Ru(cymene)(chd) → Ru(cymene)* + chd", "doubts": ["Some of these results are doubtful; see the notes after them."], "r²SCAN+rVV10": {"reaction_energy_with_the_by_product_in_the_gas_eV": 2.42, "the_same_with_the_product_settled_to_a_lower_form_which_the_rates_do_not_use_eV": 1.53}, "notes_on_the_results": {"doubts": ["Another proposed path, which might be lower, came to nothing in DFT."]}}]}}, "inhibitor_on_the_clean_surfaces": {"TiN(100)": {"cell": "1.16 nm², 104 atoms before the gas, 3×3 k-points and 540 eV", "doubts": ["Some of these results are doubtful; see the notes after them."], "whole_molecule": {"held_by": "1 bond between its O and the face's Ti and 1 hydrogen bond between its H and the face's N", "shortest_distances_Å": {"its O to the face's Ti": 2.17, "its H to the face's N": 1.56}, "its_most_stretched_bond": "O–H, by 9%", "bader_charge_of_the_bound_molecule_e": -0.11, "binding_energy_eV": {"r²SCAN+rVV10": -1.21, "rev-vdW-DF2": -1.04, "optB88-vdW": -1.12, "spread": "0.17 eV (14%)"}, "vibrations": "calculated", "desorption": {"log10_prefactor_per_second_at_250_C": 17.2, "log10_rate_constant_per_second": {"r²SCAN+rVV10": [3.3, 5.9, 7.7], "rev-vdW-DF2": [5.2, 7.5, 9.1], "optB88-vdW": [4.4, 6.8, 8.5], "spread": [1.9, 1.6, 1.4]}}}, "fastest_reaction_by_r²SCAN+rVV10_at_250_C": {"equation": "AcOH → OAc* + H*, by O–H scission, with the H going to the face's N", "sort": "scission of its O–H bond at the face's N", "lengths_at_its_top_Å": {"O–H, parting": 1.17, "H–N, forming": 1.35}, "bader_charge_of_the_gas's_atoms_at_its_end_e": -0.4, "vibrations": "calculated"}, "notes_on_the_results": {"doubts": ["The program warned of the electronic state or energy of the bound molecule (density in vacuum)."]}}, "Si₃N₄": {"cell": "1.16 nm², 105 atoms before the gas, 1×1 k-points and 540 eV", "whole_molecule": {"held_by": "1 hydrogen bond between its H and the face's N and 2 hydrogen bonds between its O and the face's H", "shortest_distances_Å": {"its H to the face's N": 1.56, "its O to the face's H": 1.89}, "its_most_stretched_bond": "O–H, by 8%", "bader_charge_of_the_bound_molecule_e": -0.1, "binding_energy_eV": {"r²SCAN+rVV10": -1.02, "rev-vdW-DF2": -0.93, "optB88-vdW": -1.04, "HSE06-D3(BJ)": -1.05, "ωB97M-V": -0.95, "spread": "0.12 eV (12%)"}, "vibrations": "calculated", "desorption": {"log10_prefactor_per_second_at_250_C": 18.2, "log10_rate_constant_per_second": {"r²SCAN+rVV10": [6.9, 9.0], "rev-vdW-DF2": [7.9, 9.9, 11.2], "optB88-vdW": [6.6, 8.9, 10.3], "HSE06-D3(BJ)": [6.5, 8.8, 10.3], "ωB97M-V": [7.8, 9.8, 11.1]}}}, "fastest_reaction_by_r²SCAN+rVV10_at_250_C": {"equation": "NH₂* + AcOH → OAc* + NH₃", "doubts": ["Some of these results are doubtful; see the notes after them."], "sort": "condensation of its O–H with the face's N–H group", "lengths_at_its_top_Å": {"O–H, parting": 1.55, "H–N, forming": 1.07, "Si–O, forming": 2.17}, "reaction_energy_with_the_by_product_in_the_gas_eV": {"r²SCAN+rVV10": -0.68, "rev-vdW-DF2": -0.58, "optB88-vdW": -0.68, "HSE06-D3(BJ)": -0.63, "ωB97M-V": -0.69, "spread": "0.11 eV (16%)"}, "desorption_barrier_of_the_by_product_eV": {"r²SCAN+rVV10": 0.33, "rev-vdW-DF2": 0.28, "optB88-vdW": 0.34, "HSE06-D3(BJ)": 0.29, "ωB97M-V": 0.34, "spread": "0.06 eV (18%)"}, "vibrations": "calculated and estimated", "log10_prefactor_per_second_at_250_C": 13.3, "notes_on_the_results": {"doubts": ["Its top has no imaginary vibration among the atoms that were moved, so it's very flat, or needs more of the face to move."]}}, "other_reactions": [{"equation": "AcOH → OAc* + H*, by O–H scission, opening one of the face's Si–N bonds", "notes_on_the_results": {"doubts": ["At 250 °C its product mostly falls back."]}}]}}, "inhibitor_layers": {"TiN(100)": {"form": "a layer of C₂H₃O₂ from AcOH, held by O–Ti bonds (AcOH → C₂H₃O₂* + ½ H₂)", "molecules_in_the_cell": 10, "molecules_per_nm2": 5.6, "height_Å": 4.5, "bonds_to_the_face": {"O–Ti": {"for_each_molecule": 2.0, "mean_Å": 2.05}}, "share_of_the_face_hidden_from_above": 0.87, "widest_opening_from_above_Å": 1.7, "widest_opening_with_one_missing_Å": 4.1, "energy_of_adding_the_first_eV": {"r²SCAN+rVV10": -2.52, "rev-vdW-DF2": -2.22, "optB88-vdW": -2.38, "spread": "0.30 eV (12%)"}, "loss_by_heat": {"equation": "C₂H₃O₂* → C₂H₃O* + O*", "doubts": ["An acid's layer on a metal may also decompose by C–H scission, which wasn't searched, and so may go far sooner than this.", "Some of these results are doubtful; see the notes after them."], "reaction_energy_eV": {"r²SCAN+rVV10": 1.97, "rev-vdW-DF2": 2.08, "optB88-vdW": 1.93, "spread": "0.15 eV (8%)"}, "vibrations": "calculated and estimated", "log10_rate_of_crossing_its_top_per_molecule_per_second": {"r²SCAN+rVV10": [-13.0, -7.9, -4.5], "rev-vdW-DF2": [-13.8, -8.6, -5.1], "optB88-vdW": [-12.5]}, "notes_on_the_results": {"doubts": ["By r²SCAN+rVV10 at 250 °C its product mostly falls back, so its rate of crossing is an upper limit on its decomposing by this path.", "In C₂H₃O₂* → C₂H₃O* + O* nothing was followed to the gas. Its products lie where the path ended, which may be far above their lowest places. So the molecule may decompose nearly as fast as it crosses that top."]}}, "loss_by_H₂": {"equation": "C₂H₃O₂* + H₂ → AcOH + H*", "doubts": ["Some of these results are doubtful; see the notes after them."], "note": "In r²SCAN+rVV10 its top is crossed far faster than this, and the rate is set by the escape of what leaves.", "reaction_energy_with_the_by_product_adsorbed_eV": {"r²SCAN+rVV10": 1.04, "rev-vdW-DF2": 1.06, "optB88-vdW": 1.09, "spread": "0.05 eV (5%)"}, "reaction_energy_with_the_by_product_in_the_gas_eV": {"r²SCAN+rVV10": 2.88, "rev-vdW-DF2": 2.73, "optB88-vdW": 2.93, "spread": "0.20 eV (7%)"}, "vibrations": "calculated", "log10_rate_per_molecule_per_second": {"r²SCAN+rVV10": [-26.1, -19.5, -15.0], "rev-vdW-DF2": [-24.4, -18.1, -13.8], "optB88-vdW": [-26.7, -20.0, -15.4], "spread": [2.3, 1.9, 1.6]}, "notes_on_the_results": {"doubts": ["Another proposed path, which might be lower, came to nothing in DFT.", "Its saddle is very loose, or another motion's."]}}}, "Si₃N₄": {"form": "a layer of C₂H₃O₂ from AcOH, held by O–Si bonds, in place of some of the face's NH₂ (AcOH + NH₂* → C₂H₃O₂* + NH₃)", "molecules_in_the_cell": 5, "molecules_per_nm2": 4.3, "height_Å": 2.9, "bonds_to_the_face": {"O–Si": {"for_each_molecule": 1.0, "mean_Å": 1.67}}, "hydrogen_bonds": {"the face's N–H to its O": {"for_each_molecule": 0.6, "mean_Å": 2.16}}, "share_of_the_face_hidden_from_above": 0.73, "widest_opening_from_above_Å": 3.4, "widest_opening_with_one_missing_Å": 3.4, "face's_protons_left_in_the_cell": {"N–H": 5}, "energy_of_adding_the_first_eV": {"r²SCAN+rVV10": -0.74, "rev-vdW-DF2": -0.68, "optB88-vdW": -0.79, "HSE06-D3(BJ)": -0.7, "ωB97M-V": -0.77, "spread": "0.11 eV (15%)"}, "loss_by_heat": {"equation": "C₂H₃O₂* + H* → AcOH", "doubts": ["Some of these results are doubtful; see the notes after them."], "note": "In r²SCAN+rVV10 its top is crossed far faster than this, and the rate is set by the escape of what leaves.", "reaction_energy_with_the_by_product_adsorbed_eV": {"r²SCAN+rVV10": 1.95, "rev-vdW-DF2": 1.85, "optB88-vdW": 1.94, "HSE06-D3(BJ)": 1.97, "ωB97M-V": 2.05, "spread": "0.20 eV (10%)"}, "reaction_energy_with_the_by_product_in_the_gas_eV": {"r²SCAN+rVV10": 4.13, "rev-vdW-DF2": 3.84, "optB88-vdW": 4.05, "HSE06-D3(BJ)": 4.16, "ωB97M-V": 4.24, "spread": "0.40 eV (10%)"}, "vibrations": "calculated", "log10_rate_per_molecule_per_second": {"r²SCAN+rVV10": [-30.1, -20.9, -14.6], "rev-vdW-DF2": [-26.7, -18.1, -12.3], "optB88-vdW": [-29.2, -20.1, -14.0], "HSE06-D3(BJ)": [-30.4, -21.1, -14.9], "ωB97M-V": [-31.4, -21.9, -15.5], "spread": [4.7, 3.2]}, "notes_on_the_results": {"doubts": ["One of its bonds parts where no saddle was located, so its saddle is that of another stage.", "Its saddle is very loose, or another motion's.", "The layer is crowded, in that its weakest molecule gains 0.3 eV less than a lone one in r²SCAN+rVV10. Any one molecule's loss can relieve that, so a fast loss may only thin the layer."]}}, "loss_by_H₂": {"equation": "C₂H₃O₂* + H₂ → AcOH + H*", "doubts": ["Some of these results are doubtful; see the notes after them."], "reaction_energy_with_the_by_product_in_the_gas_eV": {"r²SCAN+rVV10": 1.1, "rev-vdW-DF2": 0.97, "optB88-vdW": 1.14, "HSE06-D3(BJ)": 0.94, "ωB97M-V": 1.13, "spread": "0.20 eV (18%)"}, "vibrations": "calculated", "log10_rate_per_molecule_per_second": {"r²SCAN+rVV10": [-20.7, -16.2, -13.2], "rev-vdW-DF2": [-20.1, -15.8, -12.8], "optB88-vdW": [-21.0, -16.5, -13.4], "HSE06-D3(BJ)": [-20.8, -16.4, -13.3], "ωB97M-V": [-23.3, -18.3, -15.0], "spread": [3.2, 2.5, 2.2]}, "notes_on_the_results": {"doubts": ["The layer is crowded, in that its weakest molecule gains 0.3 eV less than a lone one in r²SCAN+rVV10. Any one molecule's loss can relieve that, so a fast loss may only thin the layer."]}}}}, "precursor_on_a_full_layer": {"TiN(100)": {"cell": "1.78 nm², with 230 atoms in the slab and its layer, 2×2 k-points and a cutoff of 540 eV", "whole_molecule": {"held_by": "no bond or hydrogen bond, going by distances", "shortest_distances_Å": {"its C to an inhibitor's H": 2.57}, "height_of_its_Ru_above_the_undisturbed_layer's_highest_heavy_atom_Å": 3.2, "bader_charge_of_the_bound_molecule_e": 0.02, "binding_energy_eV": {"r²SCAN+rVV10": -0.68, "rev-vdW-DF2": -0.5, "optB88-vdW": -0.83, "spread": "0.33 eV (49%)"}, "vibrations": "estimated", "desorption": {"log10_rate_constant_per_second": {"r²SCAN+rVV10": ["at once", "at once"], "rev-vdW-DF2": ["at once", "at once", "at once"], "optB88-vdW": [10.4, 12.0, "at once"]}}}}, "Si₃N₄": {"cell": "1.16 nm², with 125 atoms in the slab and its layer, 1×1 k-points and a cutoff of 540 eV", "not_searched": ["The clean face's reaction Ru(cymene)(chd) → Ru(cymene)* + chd wasn't searched here.", "The clean face's reaction N–H* + Ru(cymene)(chd) → N–Ru(chd)(cymene·H)* wasn't searched here."], "whole_molecule": {"held_by": "no bond or hydrogen bond, going by distances", "shortest_distances_Å": {"its H to an inhibitor's H": 2.11}, "height_of_its_Ru_above_the_undisturbed_layer's_highest_heavy_atom_Å": 2.3, "bader_charge_of_the_bound_molecule_e": 0.02, "binding_energy_eV": {"r²SCAN+rVV10": -0.95, "rev-vdW-DF2": -0.85, "optB88-vdW": -1.23}, "vibrations": "estimated", "desorption": {"log10_prefactor_per_second_at_250_C": 18.9, "log10_rate_constant_per_second": {"r²SCAN+rVV10": [8.9, 10.9, 12.1], "rev-vdW-DF2": [10.1, 11.8, 13.0], "optB88-vdW": [5.6, 8.2, 9.9], "HSE06-D3(BJ)": [8.5, 11.9]}}}, "fastest_reaction_by_r²SCAN+rVV10_at_250_C": {"equation": "N–H* + Ru(cymene)(chd) → N–Ru(cymene)(chd·H)*", "doubts": ["Some of these results are doubtful; see the notes after them."], "sort": "addition of the face's N–H to its chd ligand and its Ru", "lengths_at_its_top_Å": {"N–H, parting": 1.4, "H–C, forming": 1.74, "Ru–N, forming": 2.32}, "reaction_energy_eV": {"r²SCAN+rVV10": 1.02, "optB88-vdW": 0.72, "HSE06-D3(BJ)": 1.22}, "vibrations": "estimated", "log10_prefactor_per_second_at_250_C": 12.3, "notes_on_the_results": {"doubts": ["By r²SCAN+rVV10 at 250 °C its product mostly falls back, so its rate rests on the assumed further step, and would be higher if that is quicker."]}}}}, "precursor_on_a_layer_with_one_molecule_missing": {"TiN(100)": {"cell": "1.78 nm², with 223 atoms in the slab and its layer, 2×2 k-points and a cutoff of 540 eV", "whole_molecule": {"held_by": "no bond or hydrogen bond, going by distances", "shortest_distances_Å": {"its H to the face's Ti": 2.51}, "height_of_its_Ru_above_the_undisturbed_layer's_highest_heavy_atom_Å": 1.6, "bader_charge_of_the_bound_molecule_e": 0.01, "binding_energy_eV": {"r²SCAN+rVV10": -1.1, "rev-vdW-DF2": -0.87, "optB88-vdW": -1.27, "spread": "0.40 eV (36%)"}, "vibrations": "estimated", "desorption": {"log10_prefactor_per_second_at_250_C": 18.9, "log10_rate_constant_per_second": {"r²SCAN+rVV10": [7.1, 9.4, 10.9], "rev-vdW-DF2": [9.9, 11.6, 12.8], "optB88-vdW": [5.2, 7.8, 9.6], "spread": [4.7, 3.2]}}}}, "Si₃N₄": {"cell": "1.16 nm², with 121 atoms in the slab and its layer, 1×1 k-points and a cutoff of 540 eV", "not_searched": ["The clean face's reaction Ru(cymene)(chd) → Ru(cymene)* + chd wasn't searched here.", "The clean face's reaction N–H* + Ru(cymene)(chd) → N–Ru(chd)(cymene·H)* wasn't searched here."], "whole_molecule": {"held_by": "no bond or hydrogen bond, going by distances", "shortest_distances_Å": {"its H to an inhibitor's O": 2.37}, "height_of_its_Ru_above_the_undisturbed_layer's_highest_heavy_atom_Å": 1.4, "bader_charge_of_the_bound_molecule_e": 0.03, "binding_energy_eV": {"r²SCAN+rVV10": -1.07, "rev-vdW-DF2": -0.88, "optB88-vdW": -1.33, "HSE06-D3(BJ)": -1.04, "ωB97M-V": -1.27, "spread": "0.45 eV (42%)"}, "vibrations": "estimated", "desorption": {"log10_prefactor_per_second_at_250_C": 18.9, "log10_rate_constant_per_second": {"r²SCAN+rVV10": [7.5, 9.7, 11.2], "rev-vdW-DF2": [9.8, 11.6, 12.7], "optB88-vdW": [4.5, 7.2, 9.1], "HSE06-D3(BJ)": [7.8, 10.0, 11.4], "ωB97M-V": [5.1, 7.8, 9.5], "spread": [5.3, 4.4, 3.6]}}}, "fastest_reaction_by_r²SCAN+rVV10_at_250_C": {"equation": "N–H* + Ru(cymene)(chd) → N–Ru(cymene)(chd·H)*", "doubts": ["Some of these results are doubtful; see the notes after them."], "sort": "addition of the face's N–H to its chd ligand and its Ru", "lengths_at_its_top_Å": {"N–H, parting": 1.37, "H–C, forming": 2.66, "Ru–N, forming": 2.13}, "reaction_energy_eV": {"r²SCAN+rVV10": 0.21, "rev-vdW-DF2": 0.51, "optB88-vdW": -0.1, "HSE06-D3(BJ)": 0.39, "ωB97M-V": 0.17, "spread": "0.61 eV (290%)"}, "vibrations": "estimated", "log10_prefactor_per_second_at_250_C": 12.6, "notes_on_the_results": {"doubts": ["By r²SCAN+rVV10 at 250 °C its product mostly falls back, so its rate rests on the assumed further step, and would be higher if that is quicker.", "Its saddle wasn't followed down to the reactants and the products."]}}}}}